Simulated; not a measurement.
{"formula": "Hf4CoN2", "space_group": "Cmcm", "property": "Bader charges", "method": {"name": "r²SCAN, with Bader's analysis of the density", "program": "our DFT code", "known_error": "In our tests on over 100 crystals, our DFT code's and VASP's mean charges of an element differed by 0.01 e in the median, and by about 0.3 e at most, in perchlorates, where our DFT code's match a calculation with all the electrons."}, "notes": ["Sites are numbered by element in the order of the structure's list, and are given only where an element's atoms differ by 0.05 e or more.", "A Bader charge is not an oxidation state: in a salt it's usually smaller, and in an alloy it also counts how the atoms share the space.", "Our own script averages the atoms' charges, and gives any maximum of the density on a bond between two like atoms of a non-metal or metalloid to those atoms.", "Electrons between the atoms, as in an electride, count as an atom's unless the density has a maximum there.", "The values leave out spin–orbit coupling.", "The remaining notes are on the crystal's structure and ground state.", "r²SCAN can give a metal moments that are too large, or that the real one lacks, and can choose the wrong order."], "caution": "The crystal's structure or ground state is in some doubt; see the notes after the results.", "values": {"mean_charges_e": {"Hf": 1.52, "Co": -2.13, "N": -1.98}, "charges_of_unlike_sites_e": {"Hf1": 1.77, "Hf2": 1.17, "Hf3": 1.57}, "mean_basin_volumes_Å3": {"Hf": 13.9, "Co": 20.8, "N": 12.2}}, "structure": {"cell": {"a": 3.227, "b": 10.876, "c": 11.48}, "sites": [["Hf", "4a", 0, 0, 0], ["Hf", "4c", 0, 0.4325, 0.25], ["Hf", "8f", 0, 0.2693, 0.6128], ["Co", "4c", 0, 0.1117, 0.25], ["N", "8f", 0, 0.3658, 0.0586]], "relaxed_in": "r²SCAN", "starting_structure": "a calculated one from the Alexandria database"}, "ground_state": {"method": "r²SCAN", "program": "our DFT code", "energy_above_hull_meV_per_atom": 0, "magnetic_order": "antiferromagnetic", "kind_of_order_is_decided_in_this_method": false}, "notes_on_the_results": {"notes": ["The remaining notes are on the crystal's structure and ground state.", "The magnetic order is undecided, since the lowest states are too close to rank with confidence."]}, "run_times": {"this_property": ["Our DFT code, r²SCAN single point with Bader charges (28 atoms, 288 k-points, spin-polarised): 5.4 min on 16 vCPUs (AMD EPYC)."]}}